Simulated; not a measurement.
{"formula": "Ba2DyReO6", "space_group": "Fm-3m", "property": "optical response and colour of a metal", "method": {"name": "r²SCAN", "program": "our DFT code", "known_error": "In our tests on 21 metals, its reflectance near 633 nm missed the measured one by 4 percentage points in the median, but by 19 to 28 in copper, TiN and AuAl₂, and in an earlier test by 38 in VN."}, "notes": ["The spectrum is that of independent particles, without local fields or spin–orbit coupling. The free electrons' damping isn't calculated, but taken as 0.1 eV. The transitions between bands are smeared by 0.1 eV, and their lifetimes, which would smooth peaks and dips, are left out.", "A reflectance is a flat surface's at normal incidence, and the colour is that of its mirror reflection in daylight. They and ε are means over polarisations. The film is free-standing and has that mean ε, and the sunlight is AM1.5G. The sphere is far smaller than the wavelength, and a value for a range is a mean over photon energy. The dip is the lowest clear local minimum from 390 to 750 nm, and its place is only rough.", "These are the figures of the magnetic order that is given, and can change much with that order. The plasma energy and colour can be far off if the moments are false. Its magnetic order, with its orbitals, has less symmetry than the structure, and so adds to any difference between polarisations. Domains, or warmth, would average that part out. The 4f electrons of Dy are held in the core, so every transition from or to them is missing.", "The lowest plasmon is taken as the first energy at which ε₁ rises through zero with an ε₂ under 2, or under 5 if that zero is sharp. The strongest peak of energy loss can lie far higher.", "The remaining notes are on the crystal's structure and ground state.", "Dy is calculated as trivalent, with its 4f electrons held in the core, so their moment and levels are left out. Its PAW file is pslibrary's, regenerated with an added f projector that was set by agreement with VASP.", "Without a U, r²SCAN can turn an insulating oxide or halide with moments into a metal.", "The ground state's values with spin–orbit coupling are our DFT code's without it, plus the changes that VASP finds in r²SCAN, since our DFT code can't add it with our PAW files that hold 4f electrons in the core.", "The magnetic orders were compared without spin–orbit coupling, which is strong on Re, and can change which is lowest.", "r²SCAN can give a metal moments that are too large, or that the real one lacks, and can choose the wrong order."], "caution": "Some of these results are doubtful; see the notes after them.", "structure": {"cell": {"a": 8.381}, "sites": [["Ba", "8c", 0.25, 0.25, 0.25], ["Dy", "4a", 0, 0, 0], ["Re", "4b", 0.5, 0.5, 0.5], ["O", "24e", 0.2657, 0, 0]], "relaxed_in": "r²SCAN", "starting_structure": "a calculated one from the Open Quantum Materials Database"}, "values": {"unscreened_plasma_energy_of_free_electrons_eV": 1.73, "polarisation_of_plasmon_and_onset": "in the direction in which the crystal conducts best", "lowest_plasmon_eV": 0.93, "interband_onset_eV": null, "width_of_clear_window_above_plasmon_eV": 0.29, "reflectance_percent": {"450 nm": 14, "550 nm": 10, "633 nm": 6, "650 nm": 5}, "permittivity_at_633_nm": {"ε1": 2.7, "ε2": 0.06}, "dip_in_reflectance": {"wavelength_nm": 690, "reflectance_percent": 2}, "interband_ε2": {"0.5 eV": 0.5, "0.75 eV": 0.03, "1 eV": 0.04, "1.25 eV": 3.2, "1.5 eV": 7.1, "2 eV": 0.02, "3 eV": 0.11, "5 eV": 4.9}, "colour_CIELAB": {"L*": 37, "a*": -4, "b*": -12, "C*": 12}, "sunlight_absorbed_by_an_opaque_piece_percent": 78, "daylight_through_a_10_nm_film_percent": 97, "width_of_hyperbolic_range_eV": null, "absorption_of_a_small_sphere_in_water_um2_per_um3": {"400 to 700 nm": 0.27, "700 to 1350 nm": 9.7}, "mean_interband_ε2_from_800_to_2500_nm": 2.5}, "ground_state": {"method": "r²SCAN", "program": "our DFT code", "energy_above_hull_meV_per_atom": 0, "magnetic_order_without_4f_moments": "antiferromagnetic"}, "notes_on_the_results": {"notes": ["The free electrons' plasma energy is 1.73 eV (2.1 at 45° from c, 2.1 at 35° from a and 0.4 at 55° from c). The plasmon is given for light polarised in the direction in which the crystal conducts best. With the transitions between bands, the lowest plasmon lies at 0.93 eV, where that polarisation's ε₁ rises through zero and ε₂, with the free electrons' part, is 0.54.", "Up to 8 eV, the mean ε₂ of the transitions between bands has local peaks of 12 at 1.4 eV, 2.9 at 3.6 eV and 5.1 at 4.6 eV. For light polarised in the direction in which the crystal conducts best, the ε₂ of the transitions between bands is already over 1 at 0.3 eV, the lowest energy that is looked at, so no onset is given. But it falls under 1 higher up. Counting only energies below 5 eV, it stays there longest from 1.62 eV, and that stretch ends at 3.46 eV. It stays under 1 from the plasmon up to 1.22 eV, which is a clear window of 0.29 eV.", "At 633 nm, depending on the polarisation, the reflectance runs from 5 to 7%, a contrast of 2 points.", "Between 0.5 and 5 eV, a small sphere of it in water absorbs with its most prominent peak at 0.76 eV, where its cross-section for each volume is 53 μm² per μm³ and ε is −3.4 + 1.0i for the polarisation that absorbs most. The sphere's plasmon needs ε₁ near −3.5 and a small ε₂.", "From 0.3 eV, the lowest energy that is looked at, to 0.89 eV the crystal is hyperbolic: ε₁ is negative for one polarisation and positive for another, and in both larger in size than ε₂. The loss matters least at 0.61 eV, where ε is −8.7 + 2.2i at 35° from a and 7.4 + 0.13i at 55° from c. Its upper end is set by the negative ε₁, and just beyond it ε is −0.53 + 0.60i at 35° from c.", "Along the direction that has next to no free electrons, ε₁ is negative near 1.6 eV, just above a strong transition between bands. Local fields would move that resonance up, and its lifetime, which the smearing here gives no far tail, would weaken it. So a contrast, a colour or a hyperbolic range that rests on it is unreliable.", "The order of its spins splits polarisations that the structure makes alike, so its contrast between polarisations and any hyperbolic range may owe something to that order, and aren't given as values.", "The remaining notes are on the crystal's structure and ground state.", "The Re ions lie on a symmetry axis and, by a rough count from the net moment, may have their d level partly filled. Uniform strains that split it led to no clearly lower state, but no run started from a Jahn–Teller distortion that alternates from ion to ion. So r²SCAN could have missed a gap that needs such a distortion, or an order of the orbitals or charges.", "Spin–orbit coupling takes the ground state's density of states at the Fermi level from 0.41 to 0.29 per eV per atom."]}, "run_times": {"this_property": ["Our DFT code, r²SCAN single point with independent-particle optics (20 atoms, 338 k-points, 130 empty bands, spin-polarised): 4.2 h on 16 vCPUs (AMD EPYC)."]}}